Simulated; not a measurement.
{"material": "amorphous Ho₀.₆Sc₀.₄O₁.₅ on 4H-SiC", "family": "amorphous insulators on GaN and silicon carbide", "design": {"channel": "4H-SiC", "host": "Ho", "guest": "Sc", "share": 0.4, "nitrogen": 0}, "what": "one cell of amorphous Ho₀.₆Sc₀.₄O₁.₅", "formula": "Ho24Sc16O60", "method": "Quenched from the melt with the learned potential PET-MAD, which also gave the vibrations, and relaxed with its cell in r²SCAN (our DFT code). The gap with vibrations is from one snapshot, so its difference from the gap at rest is noisy. A gap is at Γ. It passes over one filled level for every 20 anions, and up to as many empty ones that are spread over fewer than ten atoms. The optical permittivity is from r²SCAN in VASP.", "check_against_measurements": {"summary": "Barriers for holes were compared with 18 photoemission values from three groups, mostly of simple oxides on GaN. A change of insulator within one group's values was 0.63 eV off, against 1.03 eV for predicting no change, but among the metal oxides alone it was hardly better than predicting no change. Barriers for electrons failed the same check (1.6 eV off, no better than no change), and oxynitrides, the interface's own dipole and the other properties are unchecked.", "properties": {"barrier for holes": {"bar": "missed, with an error in a change of 0.63 eV, where 0.5 was allowed and predicting no change gives 1.03", "least_change_taken_as_resolved": "0.65 eV"}}, "failed": {"barrier for electrons": "an error in a change of 1.63 eV, against a bar of 0.50 and 1.60 for predicting no change"}}, "known_limit": "Against 12 measured cases on GaN and SiC, ten of this method's conduction edges were within about 0.8 eV, as often high as low. MgO's was about 3 eV too low, and that of an oxide of Al and Ti 1.5 eV too high. So a change in the barrier for electrons between insulators was no better than predicting none. Where our DFT code holds a lanthanide's 4f shell in the core, it uses pslibrary's PAW files with an added f projector. That projector was set by agreement with VASP, so a repeat in VASP isn't wholly independent.", "caveats": ["The learned potential treated Ho as Y. DFT has Ho with its 4f shell in the core, so the edges leave out any 4f levels.", "By our own rule, a cell is partly crystallised if its cations' strongest Bragg peak is over half a perfect crystal's. Glassy ones have 0.15 to 0.4 of it, and some lie between.", "The hybrid's gaps of these glasses can miss those of real films by about 2 eV either way. Silica's is 9.9 eV against a measured 8.9 (Afanas'ev and Stesmans, 2000), and MgO's barriers on GaN are 2.3 eV for holes and 0.1 for electrons, against a measured 1.2 and 2.8 (Supardan and colleagues, 2019)."], "quench_ps": 13.8, "partly_crystallised": false, "density_g_cm3": 6.662, "optical_permittivity_zz": 3.884, "gap_ev": {"r2scan": 3.894, "hse06": 4.955, "dielectric_dependent_pbe0": 5.769, "dielectric_dependent_pbe0_with_vibrations": 5.453}, "cations": {"Ho": {"anions_around": 6.375, "median_bond_angstrom": 2.286}, "Sc": {"anions_around": 5.312, "median_bond_angstrom": 2.072}}, "largest_force_left_ev_angstrom": 0.041, "structure_from_learned_potential": {"lattice_angstrom": [[11.299, 0.0, 0.0], [0.0, 11.299, 0.0], [0.0, 0.0, 11.299]], "sites_fractional": [["Ho", 0.7048, 0.9198, 0.592], ["O", 0.2609, 0.7792, 0.3909], ["O", 0.8453, 0.716, 0.8776], ["Sc", 0.8963, 0.7392, 0.062], ["Ho", 0.9222, 0.1021, 0.3358], ["Ho", 0.1423, 0.2427, 0.4916], ["Sc", 0.7533, 0.4496, 0.329], ["Ho", 0.8343, 0.5, 0.8852], ["O", 0.6816, 0.5622, 0.7653], ["O", 0.541, 0.4394, 0.6205], ["O", 0.7326, 0.9284, 0.7968], ["Ho", 0.0689, 0.9814, 0.0903], ["O", 0.3109, 0.2589, 0.5748], ["Sc", 0.5528, 0.4395, 0.8041], ["O", 0.9445, 0.5172, 0.7119], ["Sc", 0.114, 0.4382, 0.7303], ["Ho", 0.2267, 0.7417, 0.195], ["O", 0.1969, 0.3209, 0.838], ["Ho", 0.5574, 0.0822, 0.3299], ["Sc", 0.1765, 0.7156, 0.9213], ["O", 0.9314, 0.3302, 0.9375], ["O", 0.322, 0.8199, 0.9486], ["Sc", 0.4103, 0.1083, 0.5921], ["O", 0.7842, 0.7332, 0.6064], ["Sc", 0.6489, 0.2841, 0.5999], ["Ho", 0.8346, 0.2781, 0.0987], ["O", 0.6037, 0.9048, 0.4185], ["O", 0.5713, 0.4607, 0.3781], ["Sc", 0.0287, 0.4905, 0.1739], ["Ho", 0.6524, 0.5966, 0.5419], ["Ho", 0.1512, 0.9267, 0.6877], ["O", 0.9085, 0.5616, 0.061], ["Sc", 0.052, 0.2182, 0.8796], ["O", 0.6911, 0.3524, 0.1993], ["Ho", 0.9312, 0.0965, 0.6292], ["Ho", 0.1675, 0.6111, 0.4487], ["O", 0.3676, 0.304, 0.0098], ["Ho", 0.4344, 0.8799, 0.7882], ["O", 0.2616, 0.611, 0.0554], ["O", 0.7885, 0.8038, 0.2027], ["Ho", 0.6396, 0.1036, 0.8312], ["O", 0.1802, 0.1259, 0.9975], ["O", 0.4464, 0.7402, 0.1907], ["O", 0.0661, 0.7928, 0.8052], ["O", 0.4678, 0.0408, 0.9178], ["Sc", 0.6799, 0.7383, 0.7943], ["Ho", 0.5504, 0.3237, 0.0801], ["O", 0.0068, 0.0573, 0.8173], ["O", 0.112, 0.0508, 0.5377], ["O", 0.1558, 0.3876, 0.1067], ["O", 0.0773, 0.7762, 0.0643], ["O", 0.5594, 0.77, 0.6537], ["Sc", 0.4603, 0.5682, 0.2886], ["O", 0.3005, 0.0464, 0.7298], ["O", 0.3802, 0.0114, 0.4467], ["Ho", 0.4181, 0.9556, 0.0835], ["Ho", 0.1996, 0.9749, 0.3705], ["O", 0.4174, 0.5112, 0.8804], ["O", 0.5367, 0.0076, 0.6653], ["O", 0.9444, 0.2334, 0.4798], ["O", 0.7703, 0.6261, 0.3742], ["O", 0.7618, 0.4077, 0.5194], ["O", 0.9165, 0.3881, 0.2577], ["O", 0.7406, 0.1132, 0.2732], ["O", 0.6693, 0.3965, 0.9373], ["O", 0.3205, 0.5031, 0.3787], ["Ho", 0.3434, 0.1863, 0.857], ["O", 0.5225, 0.2513, 0.7636], ["Ho", 0.4289, 0.8225, 0.5028], ["Ho", 0.8992, 0.7912, 0.3881], ["O", 0.7503, 0.1594, 0.67], ["Ho", 0.7559, 0.9999, 0.1178], ["O", 0.0214, 0.9259, 0.2892], ["Ho", 0.4281, 0.3806, 0.4823], ["O", 0.0254, 0.716, 0.5228], ["O", 0.3029, 0.8135, 0.6546], ["O", 0.0843, 0.6251, 0.2794], ["Sc", 0.9458, 0.7084, 0.6765], ["O", 0.6989, 0.152, 0.0109], ["O", 0.5281, 0.6861, 0.4091], ["Sc", 0.6164, 0.7922, 0.2802], ["O", 0.936, 0.9015, 0.6628], ["O", 0.2477, 0.9426, 0.1795], ["O", 0.4359, 0.15, 0.1895], ["O", 0.8976, 0.9156, 0.0144], ["Sc", 0.9274, 0.3878, 0.5742], ["O", 0.1057, 0.4411, 0.5426], ["O", 0.9383, 0.1179, 0.1374], ["Ho", 0.4535, 0.6511, 0.0113], ["O", 0.4935, 0.5016, 0.1315], ["O", 0.5603, 0.777, 0.913], ["Ho", 0.2512, 0.2238, 0.151], ["O", 0.5802, 0.9413, 0.1825], ["O", 0.1666, 0.5565, 0.8421], ["O", 0.5389, 0.2096, 0.4871], ["Sc", 0.2617, 0.4499, 0.966], ["O", 0.8462, 0.9739, 0.4629], ["O", 0.0129, 0.2775, 0.6964], ["Sc", 0.9069, 0.9028, 0.8386], ["O", 0.1566, 0.1651, 0.3163]]}, "structure_after_r2scan": {"lattice_angstrom": [[11.207, -0.036, 0.189], [-0.036, 11.102, -0.15], [0.189, -0.15, 11.3]], "sites_fractional": [["Ho", 0.7116, 0.9055, 0.6008], ["O", 0.2657, 0.7843, 0.3895], ["O", 0.8393, 0.718, 0.8766], ["Sc", 0.8974, 0.7402, 0.053], ["Ho", 0.9319, 0.0947, 0.3422], ["Ho", 0.1452, 0.2413, 0.5051], ["Sc", 0.7572, 0.4706, 0.3165], ["Ho", 0.8137, 0.4846, 0.8974], ["O", 0.6324, 0.572, 0.8667], ["O", 0.5731, 0.4459, 0.6319], ["O", 0.7269, 0.9433, 0.8028], ["Ho", 0.0793, 0.9765, 0.092], ["O", 0.3232, 0.2689, 0.5478], ["Sc", 0.5297, 0.4205, 0.8008], ["O", 0.9251, 0.5034, 0.7234], ["Sc", 0.1062, 0.4326, 0.7353], ["Ho", 0.2298, 0.7462, 0.1929], ["O", 0.1946, 0.3144, 0.8366], ["Ho", 0.5653, 0.0763, 0.3378], ["Sc", 0.172, 0.7117, 0.9183], ["O", 0.921, 0.3207, 0.9415], ["O", 0.3151, 0.8169, 0.9378], ["Sc", 0.4237, 0.127, 0.6047], ["O", 0.768, 0.7086, 0.6366], ["Sc", 0.666, 0.301, 0.5786], ["Ho", 0.8511, 0.2746, 0.1157], ["O", 0.617, 0.9053, 0.426], ["O", 0.5738, 0.4689, 0.3725], ["Sc", 0.031, 0.5037, 0.1708], ["Ho", 0.6362, 0.6018, 0.531], ["Ho", 0.1478, 0.9235, 0.6821], ["O", 0.901, 0.5589, 0.0612], ["Sc", 0.0495, 0.213, 0.8802], ["O", 0.7056, 0.3817, 0.1741], ["Ho", 0.9267, 0.0966, 0.6292], ["Ho", 0.1753, 0.6135, 0.4482], ["O", 0.3692, 0.3011, 0.0162], ["Ho", 0.4299, 0.8842, 0.7813], ["O", 0.2593, 0.6061, 0.0571], ["O", 0.8038, 0.81, 0.199], ["Ho", 0.6394, 0.1312, 0.8376], ["O", 0.1741, 0.1278, 0.9998], ["O", 0.4383, 0.7356, 0.1722], ["O", 0.0624, 0.7918, 0.8033], ["O", 0.4695, 0.0451, 0.9232], ["Sc", 0.6698, 0.7359, 0.8095], ["Ho", 0.5557, 0.3118, 0.0851], ["O", 0.0106, 0.0545, 0.8042], ["O", 0.1104, 0.046, 0.5349], ["O", 0.1439, 0.3785, 0.1093], ["O", 0.0785, 0.7715, 0.0664], ["O", 0.5521, 0.7615, 0.6584], ["Sc", 0.4578, 0.5761, 0.2747], ["O", 0.2991, 0.0438, 0.7266], ["O", 0.3904, 0.019, 0.4466], ["Ho", 0.4412, 0.9162, 0.0661], ["Ho", 0.2167, 0.9828, 0.3672], ["O", 0.3888, 0.506, 0.8649], ["O", 0.5372, 0.9986, 0.654], ["O", 0.9418, 0.2321, 0.4819], ["O", 0.76, 0.6546, 0.3678], ["O", 0.774, 0.4291, 0.4975], ["O", 0.9221, 0.4019, 0.2622], ["O", 0.75, 0.1224, 0.2802], ["O", 0.6527, 0.3403, 0.8996], ["O", 0.3172, 0.4973, 0.3541], ["Ho", 0.3333, 0.1725, 0.8707], ["O", 0.4876, 0.2351, 0.7519], ["Ho", 0.4319, 0.8348, 0.5053], ["Ho", 0.9247, 0.7866, 0.3766], ["O", 0.7521, 0.1801, 0.6722], ["Ho", 0.7643, 0.0024, 0.1224], ["O", 0.0424, 0.9227, 0.2855], ["Ho", 0.4302, 0.341, 0.4045], ["O", 0.0187, 0.7023, 0.5263], ["O", 0.2995, 0.808, 0.6503], ["O", 0.0795, 0.6384, 0.2874], ["Sc", 0.9373, 0.6989, 0.6852], ["O", 0.6995, 0.1521, 0.0283], ["O", 0.5201, 0.6939, 0.4005], ["Sc", 0.6382, 0.7906, 0.2911], ["O", 0.9199, 0.893, 0.6609], ["O", 0.268, 0.9502, 0.1729], ["O", 0.4444, 0.2219, 0.2446], ["O", 0.9081, 0.9205, 0.0118], ["Sc", 0.9295, 0.3947, 0.5681], ["O", 0.1065, 0.4465, 0.5475], ["O", 0.9483, 0.111, 0.1475], ["Ho", 0.4609, 0.6332, 0.9932], ["O", 0.5038, 0.4997, 0.1197], ["O", 0.5482, 0.8016, 0.9282], ["Ho", 0.2486, 0.2286, 0.1563], ["O", 0.5864, 0.9414, 0.1895], ["O", 0.1344, 0.5449, 0.8639], ["O", 0.5551, 0.2104, 0.4836], ["Sc", 0.2505, 0.4442, 0.9671], ["O", 0.8555, 0.9618, 0.4603], ["O", 0.0195, 0.2723, 0.6912], ["Sc", 0.8994, 0.9084, 0.8378], ["O", 0.1604, 0.1702, 0.3238]]}, "run_times": ["r²SCAN and HSE06 on the channel's crystal in our DFT code (8 atoms): 8 s on 16 vCPUs (Intel Xeon).", "melt, quench and vibrations of the glass with PET-MAD, 6 runs (100 atoms): 1,710 to 2,036 s each on 4 vCPUs (AMD EPYC).", "r²SCAN relaxation of the glass in our DFT code, 6 runs (100 atoms): 147 to 915 s each on 16 vCPUs (AMD EPYC, Intel Xeon).", "levels of the glass in our DFT code, once with HSE06 and twice with dielectric-dependent PBE0, 6 runs (100 atoms): 235 to 449 s each on 16 vCPUs (AMD EPYC, Intel Xeon).", "melt and quench of the insulator on the channel with PET-MAD, 10 runs (275 atoms): 634 to 1,998 s each on 16 vCPUs (AMD EPYC, Intel Xeon).", "r²SCAN relaxation of the stack in our DFT code, 10 runs (371 atoms): 213 to 858 s each on 16 vCPUs (AMD EPYC, Intel Xeon)."]}